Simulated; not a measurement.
{"formula": "K2InPuCl8", "space_group": "P2/m", "property": "relaxed structure and formation energy", "method": {"name": "r²SCAN+rVV10", "program": "dft", "known_error": "On compounds of Pa to Cm in our tests, with or without rVV10, it missed over 50 measured formation enthalpies by 0.07 to 0.08 eV per atom and 147 volumes by 2.2% on average."}, "notes": ["A learned potential took the relaxation's first steps, and DFT finished it. No distortion of lower symmetry was looked for, except any that an order of spins or orbitals brings, so the crystal may be unstable against one.", "The values with spin–orbit coupling rest on a further run, with no atom moved and the spins started along c. All the others leave it out. With Pa to Cm we haven't tested the coupling's effect on the formation energy against measurement, and it can differ much between functionals and between programs.", "The hull is built from a list of measured and predicted phases of these elements, in the same method. Most of those were relaxed by a learned potential and then loosely by DFT, which in a few left the potential's cell as it was.", "In our tests the cohesive energies of Th to Cm missed by up to 1 eV per atom.", "The density takes Pu's mass number as 244.", "A label such as Cl1 counts that element's sites, in the structure's order.", "The formation energy is relative to bcc K, fcc In, distorted δ-Pu (not its usual form, antiferromagnetic in r²SCAN+rVV10, unlike the real metal) and Cl₂ molecules.", "Our list of phases has no other structure of this formula, so none was compared.", "A partly filled 5f shell has several states in r²SCAN, and a calculation can end in one that is up to 0.1 eV per atom above the lowest, with another gap and another ranking of the magnetic orders.", "The moments on plutonium are the spins alone, without the orbital moment, which opposes the spin and is usually as large or larger. The real moments on plutonium, and their order, may be quite different, or they may vanish. With five 5f electrons plutonium's real moment is about 1 μB at most, and with six it is zero, so a larger spin here doesn't mean a larger real moment.", "Plutonium has no stable isotope, so this crystal is radioactive.", "With spin–orbit coupling a gap in r²SCAN+rVV10 is usually too narrow, so it needn't be nearer the real one than the gap without.", "r²SCAN+rVV10 can choose the wrong magnetic order, or give one to a crystal that really has none."], "caution": "Some of these results are doubtful; see the notes after them.", "values": {"formation_energy_eV_per_atom": -2.043, "energy_above_hull_meV_per_atom": 83, "cohesive_energy_eV_per_atom": 3.6, "band_gap_eV": 1.1, "gap_is_direct": true, "least_direct_gap_eV": 1.1, "density_g_per_cm3": 3.29, "volume_Å3_per_atom": 30.35, "magnetic_order": "ferromagnetic", "kind_of_order_is_decided_in_this_method": false, "net_moment_μB_per_formula_unit": 5.0, "formation_energy_with_spin_orbit_eV_per_atom": -2.033, "band_gap_with_spin_orbit_eV": 0.91, "dimensions_of_bonding": 3, "is_polar": false, "nearest_neighbours_Å": {"In–Cl": 2.42, "Pu–Cl": 2.65, "K–Cl": 2.99}, "neighbours": {"K": "6 Cl (2 at 2.99, 2 at 3.04 and 2 at 3.16 Å) [KCl₆ octahedron, angles 84 to 99°]", "In": "6 Cl (2 at 2.42 and 4 at 2.61 Å) [InCl₆ octahedron, angles 84 to 96°]", "Pu": "6 Cl (2 at 2.65 and 4 at 2.80 Å) [PuCl₆ octahedron, angles 77 to 103°]", "Cl1": "1 In at 2.42 Å and 2 K at 3.04 Å", "Cl2": "1 Pu at 2.65 Å and 2 K at 2.99 Å", "Cl3": "1 In at 2.61 Å, 1 Pu at 2.80 Å and 1 K at 3.16 Å"}, "shortest_distances_of_other_pairs_Å": {"K–K": 3.95}, "lowest_mixture_of_other_formulas": [{"formula": "K2PuCl5", "space_group": "Pnma", "share_of_atoms": 0.667, "formation_energy_eV_per_atom": -2.459, "structure_is_from": "the Materials Project"}, {"formula": "InCl3", "space_group": "C2/m", "share_of_atoms": 0.333, "formation_energy_eV_per_atom": -1.461, "structure_is_by_analogy": true}], "energy_above_that_mixture_meV_per_atom": 83}, "structure": {"cell": {"a": 6.663, "b": 8.253, "c": 6.63, "beta": 92.87}, "sites": [["K", "2i", 0, 0.2395, 0], ["In", "1g", 0.5, 0, 0.5], ["Pu", "1h", 0.5, 0.5, 0.5], ["Cl", "2m", 0.3062, 0, 0.1809], ["Cl", "2n", 0.2776, 0.5, 0.1575], ["Cl", "4o", 0.2762, 0.2351, 0.6268]], "relaxed_in": "r²SCAN+rVV10", "before_relaxation": {"source": "a calculated one from the Alexandria database", "space_group": "P2/m", "cell": {"a": 6.733, "b": 8.405, "c": 6.992, "beta": 92.98}, "sites": [["K", "2i", 0, 0.2425, 0], ["In", "1g", 0.5, 0, 0.5], ["Pu", "1h", 0.5, 0.5, 0.5], ["Cl", "2m", 0.2941, 0, 0.1998], ["Cl", "2n", 0.2686, 0.5, 0.1813], ["Cl", "4o", 0.2868, 0.2382, 0.6309]]}}, "notes_on_the_results": {"notes": ["The lowest orders that were compared lie within 1 meV per magnetic atom of each other, so in this method the crystal would order only below about 10 K, if at all, unless other pairs of spins couple more strongly.", "Through its 6 Cl, In shares edges with 2 Pu. Through its 6 Cl, Pu shares edges with 2 In. That count leaves out K.", "The magnetic order is undecided, since the lowest states are too close to rank with confidence.", "The band gap is direct, at the zone-boundary point k = (0.5, 0, 0). Both edges of the gap belong to the majority spin. The valence bands are as high at the zone-boundary point k = (0, 0.5, 0), to within 0.01 eV. r²SCAN puts the filled 5f levels of plutonium too high and the empty ones too low, so the real gap may be much wider than r²SCAN's, as it was by 1.5 to 2 eV in our tests of three dioxides. Here k is in the reciprocal axes of the conventional cell."]}, "run_times": {"relaxation_and_ground_state": ["The learned potential PET-OMat, first guess at the structure, which DFT may not use (12 atoms): 9 s on 4 vCPUs (Intel Xeon).", "r²SCAN+rVV10 single point, 5 runs (12 atoms, spin-polarised): from 52 s (36 k-points, light settings) to 2.1 min (36 k-points) on 4 vCPUs (Intel Xeon), summing to 6.2 min.", "r²SCAN+rVV10 single point, 10 runs (spin-polarised): from 18 s (24 atoms, 16 k-points, light settings) to 2.5 min (24 atoms, 60 k-points) on 16 vCPUs (Intel Xeon), summing to 6.6 min.", "r²SCAN+rVV10 relaxation (12 atoms, 36 k-points, spin-polarised, 15 steps): 9.2 min on 16 vCPUs (Intel Xeon).", "r²SCAN+rVV10 single point with band energies, 3 runs (12 atoms, spin-polarised): from 24 s (16 k-points, bands at 19 k-points) to 88 s (120 k-points, bands at 89 k-points) on 16 vCPUs (Intel Xeon), summing to 2.6 min.", "r²SCAN+rVV10+SOC single point with band energies, 2 runs (12 atoms, 16 k-points): 2.6 min (bands at 19 k-points) and 11 min (with a search for the band edges over many further k-points) on 16 vCPUs (Intel Xeon).", "Together these used 9.0 vCPU-hours."]}}